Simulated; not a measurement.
{"formula": "C2H8N2S2Zn2", "space_group": "Pbca", "property": "refractive index and optical absorption", "method": {"name": "r²SCAN+rVV10 by independent particles, moved to HSE06's gap, without excitons, local fields, phonons or spin–orbit coupling", "program": "dft", "known_error": "In our tests on 54 crystals with direct gaps over 1.2 eV, it missed the refractive index measured below the gap by 3% on average, while Abbe numbers were about a quarter too high, and absorption near the edge was often only half the measured."}, "notes": ["The remaining notes are on the crystal's structure and ground state.", "The gap in r²SCAN+rVV10 is typically 20 to 30% too narrow, by our tests."], "values": {"refractive_index_at_long_wavelengths": 1.92, "electronic_permittivity": 3.69, "refractive_index_at_589_nm": 1.97, "refractive_index_at_589_nm_by_polarisation": {"along a": 2.0, "along b": 1.93, "along c": 1.96}, "birefringence_at_long_wavelengths": 0.063, "birefringence_at_589_nm": 0.072, "abbe_number": 28, "onset_of_direct_absorption_at_1_per_μm_eV": 4.53, "onset_above_band_gap_eV": 0.03, "onset_of_direct_absorption_at_10_per_μm_eV": 5.07, "direct_absorption_at_589_nm_per_μm": 0, "efficiency_of_an_ideal_solar_cell_0.5_μm_thick_by_direct_absorption_percent": 0.0}, "structure": {"cell": {"a": 6.156, "b": 17.115, "c": 6.311}, "sites": [["N", "8c", -0.0103, 0.1093, 0.0512], ["H", "8c", 0.0531, 0.5385, 0.7131], ["H", "8c", 0.0367, 0.6114, 0.2889], ["H", "8c", 0.1522, 0.12, 0.029], ["H", "8c", 0.2412, 0.5224, 0.507], ["Zn", "8c", 0.1564, 0.7044, 0.5999], ["C", "8c", 0.0694, 0.5335, 0.5407], ["S", "8c", 0.0255, 0.6836, 0.9413]], "relaxed_in": "r²SCAN+rVV10", "starting_structure": "a measured one from the Crystallography Open Database"}, "ground_state": {"method": "r²SCAN+rVV10", "program": "dft", "energy_above_hull_meV_per_atom": 50, "magnetic_order": "none"}, "notes_on_the_results": {"notes": ["Every transition is moved up by 0.83 eV, which makes the least direct gap 4.50 eV, as in HSE06. That is also its band gap.", "The transition across r²SCAN+rVV10's least direct gap, at Γ, is allowed: its Kane energy 2|p|²/m is 2.09 eV, as a mean over polarisations (0.00 along a, 0.00 along b and 6.3 along c). Another strong transition lies only 0.03 eV higher, and isn't counted.", "Some polarisation reaches 1 per μm at 4.50 eV, and at 4.97 eV all of them do, a spread of 0.46 eV. By axis, it is first reached at 4.53 eV along a, 4.97 eV along b and 4.50 eV along c.", "Up to 11 eV, the mean ε₂, smoothed by 0.1 eV, has peaks of 5.6 at 6.9 eV and 5.3 at 7.9 eV.", "The onsets share the error of HSE06's gap. In our tests on crystals other than halides to which it gave 4 to 6 eV, HSE06 missed 14 measured band gaps by 0.4 eV on average, nearly always too narrow, and 28 edges of absorption by as much, either way."]}, "run_times": {"this_property": ["HSE06 single point with band energies (64 atoms, 12 k-points, bands at 4 k-points): 26 s on 32 vCPUs (Intel Xeon).", "r²SCAN+rVV10 single point with independent-particle optics (64 atoms, 32 k-points, 16-point k-mesh for the optics, 282 bands, k·p interpolation between the k-points): 75 s on 16 vCPUs (AMD EPYC).", "r²SCAN+rVV10 single point with independent-particle optics (64 atoms, 32 k-points, 1 k-point for the optics, 98 empty bands): 29 s on 16 vCPUs (AMD EPYC).", "Together these used 42 vCPU-minutes."]}}